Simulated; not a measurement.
{"formula": "MgZn7O8", "space_group": "Cm", "property": "surface energy and band edges", "of": {"face": "(0 0 1)", "terminations": ["Zn2O2, with MgZnO2 at 0.93 Å beneath it as cut", "Zn2O2, with Zn2O2 at 0.94 Å and MgZnO2 at 2.81 Å beneath it as cut"]}, "method": {"name": "r²SCAN on a slab, with HSE06 for the band edges that are marked so", "program": "dft", "known_error": "In our tests on ten faces, ionisation energies were on average 0.4 eV off in HSE06 and 0.8 in r²SCAN, and up to 1.1 and 1.7 too low (MgO), and seven faces' affinities 0.3 and 0.4 eV off on average, and up to 0.9 and 1.2; the surface energy is untested."}, "notes": ["The band edges are the crystal's own, and leave out the face's states in the gap, which either side may hold.", "The cut breaks 11.9 Zn–O (1.97 Å) bonds per nm², for the two new faces together.", "The slab's two sides differ, so its energy and stress are their means, and any pair of numbers is in the order of the terminations.", "The slab is bare and stoichiometric. A learned potential (PET-OMat) chose its cut and starting positions, from which r²SCAN relaxed it, with its middle held. A reconstruction may have been missed.", "The remaining notes are on the crystal's structure and ground state.", "The gap of an oxide of Zn, Cd, In or tetravalent Sn in r²SCAN is often half the real one."], "caution": "Some of these results are doubtful; see the notes after them.", "structure": {"cell": {"a": 10.398, "b": 6.478, "c": 7.649, "beta": 132.82}, "sites": [["Mg", "2a", 0, 0, 0], ["Zn", "2a", 0.0854, 0, 0.6678], ["Zn", "2a", 0.5023, 0, 0.0019], ["Zn", "2a", 0.5832, 0, 0.6656], ["Zn", "4b", 0.2499, 0.2514, 0.4994], ["Zn", "4b", 0.3349, 0.2482, 0.167], ["O", "2a", 0.1894, 0, 0.9999], ["O", "2a", 0.2754, 0, 0.6672], ["O", "2a", 0.6926, 0, 0.0006], ["O", "2a", 0.775, 0, 0.6682], ["O", "4b", 0.0245, 0.2493, 0.166], ["O", "4b", 0.441, 0.2505, 0.5001]], "relaxed_in": "r²SCAN", "starting_structure": "an ordered model of a disordered alloy, made by putting other elements into a structure from the Materials Project or the Crystallography Open Database and relaxing it with the learned potential PET-OMat", "slab": {"atoms": 48, "thickness_A": 16.8, "surface_cell": {"a": 6.13, "b": 6.13, "gamma": 116.2}}}, "values": {"mean_surface_energy_J_per_m2": 1.13, "ionisation_energy_eV": [6.32, 6.24], "electron_affinity_eV": [4.77, 4.7], "ionisation_energy_hse06_eV": [7.12, 7.06], "electron_affinity_hse06_eV": [4.3, 4.24], "filled_surface_states_above_valence_top_eV": 0.4, "mean_tensile_surface_stress_averaged_over_directions_N_per_m": -1.5, "outer_atoms_move_out_from_slab_middle_A": [{"Zn": -0.33, "O": -0.05}, {"O": -0.03, "Zn": -0.31}]}, "ground_state": {"method": "r²SCAN", "program": "dft", "energy_above_hull_meV_per_atom": 12, "magnetic_order": "none"}, "notes_on_the_results": {"notes": ["The surface stress isn't converged with thickness: a thinner slab gives -1.1 N/m.", "Another cut of this face gives 1.19 J/m², as the mean of its two sides."]}, "run_times": {"this_property": ["The learned potential PET-OMat, first guess at the structure, which DFT may not use (16 atoms): 9 s on 4 vCPUs (AMD EPYC).", "The learned potential PET-OMat, screening and relaxations of candidate slabs, 3 runs (at most 128 atoms): from 51 s (1 face) to 6.5 min (14 faces) on 16 vCPUs, summing to 8.2 min.", "r²SCAN single point, 12 runs (cell with vacuum): from 10 s (64 atoms, 4 k-points) to 60 s (96 atoms, 9 k-points) on 16 vCPUs (AMD EPYC), summing to 5.7 min.", "r²SCAN single point, 7 runs: from 7 s (32 atoms, 4 k-points, cell with vacuum) to 35 s (32 atoms, 16 k-points, cell with vacuum) on 4 vCPUs (AMD EPYC), summing to 1.8 min.", "r²SCAN relaxation in a fixed cell, 8 runs (cell with vacuum): from 14 s (32 atoms, 9 k-points, 4 steps) to 80 s (96 atoms, 9 k-points, 4 steps) on 16 vCPUs (AMD EPYC), summing to 4.6 min.", "r²SCAN single point with band energies, 4 runs (cell with vacuum): from 19 s (48 atoms, 16 k-points, bands at 13 k-points) to 2.1 min (96 atoms, 9 k-points, bands at 20 k-points) on 16 vCPUs (AMD EPYC), summing to 4.7 min.", "r²SCAN single point with band energies, 2 runs (16 atoms, bands at 1 k-point): 7 s (45 k-points) and 8 s (32 k-points) on 4 vCPUs (AMD EPYC).", "HSE06 single point (16 atoms, 45 k-points): 15 s on 16 vCPUs (AMD EPYC).", "HSE06 single point, 4 runs (4 k-points, cell with vacuum): from 1.9 min (32 atoms) to 20 min (64 atoms) on 16 vCPUs (AMD EPYC), summing to 42 min.", "Together these used 17 vCPU-hours.", "These runs were for 4 cuts of its faces together."]}}